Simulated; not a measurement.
{"formula": "SrLa2Au6", "space_group": "P6/mmm", "property": "optical response and colour of a metal", "method": {"name": "r²SCAN", "program": "dft", "known_error": "In our tests on 21 metals, its reflectance near 633 nm missed the measured one by 4 percentage points in the median, but by 19 to 28 in copper, TiN and AuAl₂, and in an earlier test by 38 in VN."}, "notes": ["The spectrum is that of independent particles, without local fields or spin–orbit coupling. The free electrons' damping isn't calculated, but taken as 0.1 eV. The transitions between bands are smeared by 0.1 eV, and their lifetimes, which would smooth peaks and dips, are left out.", "A reflectance is a flat surface's at normal incidence, and the colour is that of its mirror reflection in daylight. They and ε are means over polarisations. The film is free-standing and has that mean ε, and the sunlight is AM1.5G. The sphere is far smaller than the wavelength, and a value for a range is a mean over photon energy. The dip is the lowest clear local minimum from 390 to 750 nm, and its place is only rough.", "r²SCAN puts the filled d bands of Au too high, so any transitions from them begin too low, in a true metal by some tenths of an eV. r²SCAN misplaces the f levels of La, so the transitions from or to them are unreliable.", "The lowest plasmon is taken as the first energy at which ε₁ rises through zero with an ε₂ under 2, or under 5 if that zero is sharp. The strongest peak of energy loss can lie far higher. Over 8 eV ε₁ often grazes zero, so the plasmon can be many eV wide, and another zero could have counted. Its energy hasn't been tested against measurement."], "values": {"unscreened_plasma_energy_of_free_electrons_eV": 4.47, "least_unscreened_plasma_energy_over_polarisations_eV": 3.56, "polarisation_of_plasmon_and_onset": "across c", "lowest_plasmon_eV": 11.38, "interband_onset_eV": null, "reflectance_percent": {"450 nm": 39, "550 nm": 49, "633 nm": 56, "650 nm": 57}, "permittivity_at_633_nm": {"ε1": -5.5, "ε2": 9.1}, "dip_in_reflectance": {"wavelength_nm": 400, "reflectance_percent": 24}, "interband_ε2": {"0.5 eV": 48, "0.75 eV": 35, "1 eV": 24, "1.25 eV": 19, "1.5 eV": 17, "2 eV": 8.6, "3 eV": 4.8, "5 eV": 6.1}, "plasmonic_quality_−ε1/ε2_at_633_nm": 0.6, "colour_CIELAB": {"L*": 76, "a*": 0, "b*": 12, "C*": 12}, "sunlight_absorbed_by_an_opaque_piece_percent": 41, "daylight_through_a_10_nm_film_percent": 44, "width_of_hyperbolic_range_eV": 0.0, "absorption_of_a_small_sphere_in_water_um2_per_um3": {"400 to 700 nm": 30, "700 to 1350 nm": 7.2}, "mean_interband_ε2_from_800_to_2500_nm": 27}, "structure": {"cell": {"a": 8.256, "c": 3.742}, "sites": [["Sr", "1a", 0, 0, 0], ["La", "2c", "1/3", "2/3", 0], ["Au", "6k", 0.3336, 0, 0.5]], "relaxed_in": "r²SCAN", "starting_structure": "a calculated one from the Alexandria database"}, "ground_state": {"method": "r²SCAN", "program": "dft", "energy_above_hull_meV_per_atom": 12, "magnetic_order": "none"}, "notes_on_the_results": {"notes": ["The free electrons' plasma energy is 4.47 eV (4.9 across c and 3.6 along c). The plasmon is given for light polarised across c, where the crystal conducts best. That polarisation's ε₁ first rises through zero at 2.90 eV, but with an ε₂ of 4.1 that is too damped to count as a plasmon. With such a loss a zero counts only if its width is under a fifth of its energy, and this one's width is 0.65 eV. The lowest zero that is sharp, or has little loss, is the plasmon at 11.38 eV.", "Up to 8 eV, the mean ε₂ of the transitions between bands has a local peak of 9.3 at 3.9 eV. For light polarised across c, the ε₂ of the transitions between bands is already over 1 at 0.3 eV, the lowest energy that is looked at, so no onset is given. A clear window, in which it stays under 1 just above the plasmon, is looked for only where the plasmon lies under 5 eV.", "At 633 nm, by axis, ε is −8.3 + 9.6i across c and 0.25 + 7.9i along c. Depending on the polarisation, it reflects 64% across c and 38% along c, a contrast of 27 points by the unrounded values.", "Between 0.5 and 5 eV, a small sphere of it in water absorbs with its most prominent peak at 2.75 eV, where its cross-section for each volume is 48 μm² per μm³ and ε is −2.1 + 4.6i for the polarisation that absorbs most. By 5 eV that cross-section has risen further, to 74. The sphere's plasmon needs ε₁ near −3.5 and a small ε₂.", "From 1.94 eV to 2.90 eV, ε₁ is negative for one polarisation and positive for another, and that is the widest of several such stretches. But to count as hyperbolic it has to be larger in size than ε₂ in both, and no such range is 0.05 eV wide. Within that stretch it comes nearest at 2.76 eV, where ε is −1.9 + 4.5i across c and 1.7 + 7.4i along c."]}, "run_times": {"this_property": ["r²SCAN single point with independent-particle optics (9 atoms, 324 k-points, 167 bands, k·p interpolation between the k-points): 96 s on 4 vCPUs (AMD EPYC)."]}}